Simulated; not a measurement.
{"material": "GaN with Sc on 41.7% of the cation sites, as a (0001) film at 0% biaxial strain", "series": ["GaN with n Sc on cation sites, in a cell of 48 formula units, as a film at 0% strain: the number n changes", "GaN with 20 Sc on cation sites, in a cell of 48 formula units, as a film: the strain changes"], "method": "Plane-wave PAW DFT in our DFT code, with static nuclei, in a neutral periodic cell of 48 formula units, Ga28Sc20N48. Structures were searched with the learned potential PET-MAD, which also proposed the steps, and relaxed on r²SCAN+rVV10's forces at the k-point (¼, ¼, ¼). Values in r²SCAN, PBEsol and LDA are each relaxed again in that functional, on its own lattice, and HSE06's are single points on the r²SCAN+rVV10 structures. Energies, gaps and charges are taken on four k-points that include Γ, after a search for lower electronic states, which also tries spin in the main method, and in the others if the gap is narrow. A gap is between the last filled and the first empty level there, a defect's included. The smooth cutoff is centred at 570 eV, or 510 eV in HSE06. The film is a bulk cell with no surfaces, whose plane is held at this strain from the same composition's stress-free wurtzite phase (positive is tensile). Its height is free. The cations are in one fixed quasi-random arrangement. Coordinations are Hoppe's effective ones, with their weighted bond lengths. The layered structure is the wurtzite's own cell, relaxed with each column's mean buckling held at zero, so it needn't be a minimum. Two cells' levels are lined up by the mean electrostatic potential at their N atoms. There is no vibrational, surface or interface energy.", "known_errors": ["The checks against measurements give mean differences, for r²SCAN+rVV10 unless another method is named. Our marks were set beforehand. A value's is in brackets, and changes between compositions or stresses have to be within 50% of their size, with 80% going the right way.", "The lattice constant a, against AlScN and GaScN films: 0.8% off on 13 values (mark 1%); the changes are 31% off; 9 of 9 go the right way. This met our marks.", "The ratio c/a, against AlScN, AlBN, GaScN and ZnMgO films: 0.9% off on 20 values (mark 1.5%); the changes are 33% off; 12 of 12 go the right way. This met our marks.", "The HSE06 gap, against AlScN, AlBN, AlYN and ZnMgO films: 12% off on 13 values (mark 10%); the changes are 39% off; 7 of 8 go the right way. This missed our marks.", "The dopant's share past which rock salt is lower than wurtzite, against where it first appears in films: 33% off on 4 values (mark 25%). This missed our marks. It's 49% against 35 to 40% in AlScN, 37% against 58% in ZnMgO, and 19% against 30% in AlCrN.", "Other dopants weren't checked, nor the effects of vacancies or strain.", "VASP's r²SCAN+rVV10 differs by 1% on 7 energies (of 339 meV per formula unit on average).", "In undoped crystals, on 33 energies (of 350 meV per formula unit on average), the differences from the RPA are 3% for r²SCAN+rVV10, 5% for r²SCAN, 9% for PBEsol, 6% for LDA and 4% for HSE06.", "A doped cell's stress-free phases are searched twice, the second time harder. So a lower form may remain.", "Another quasi-random arrangement of the dopants changed 36 energies between phases by 5% on average, and 27 meV per formula unit at most."], "energy_over_the_wurtzite_phase_meV_per_formula_unit": {"layered hexagonal (held flat)": {"r²SCAN+rVV10": 257.7, "r²SCAN": 266.3, "PBEsol": 240.2, "LDA": 242.1, "HSE06": 268.4, "methods_agree_on_the_sign": "yes"}}, "lowest_of_these": {"r²SCAN+rVV10": "wurtzite", "r²SCAN": "wurtzite", "PBEsol": "wurtzite", "LDA": "wurtzite", "HSE06": "wurtzite"}, "changes": {"from": "GaN with Sc on 41.7% of the cation sites, stress-free", "the layered hexagonal (held flat) phase's energy over the wurtzite phase's, in meV per formula unit": {"r²SCAN+rVV10": 122.5, "r²SCAN": 118.7, "PBEsol": 121.2, "LDA": 127.8, "HSE06": 122.9, "methods_agree_on_the_sign": "yes"}, "the wurtzite phase's gap, in eV": {"r²SCAN+rVV10": 0.0, "r²SCAN": 0.0, "PBEsol": 0.0, "LDA": 0.0, "HSE06": 0.0, "methods_agree_on_the_sign": "too close to tell"}, "the wurtzite phase's last filled and first empty levels, in eV": {"HSE06": [0.0, 0.0]}}, "phases": {"wurtzite": {"search": "PET-MAD relaxed 17 starts, of which 17 kept this phase, and r²SCAN+rVV10 refined 1.", "r²SCAN+rVV10": {"a_A": 3.333, "c_A": 5.182, "c_over_a": 1.555, "mean_u": 0.3897, "least_and_most_buckling_of_a_column_A": [0.45, 0.65], "volume_per_cation_site_A3": 24.93, "by_element": {"Ga": {"coordination": 4.0, "bond_A": 1.965, "bader_charge_e": 1.64}, "Sc": {"coordination": 4.0, "bond_A": 2.078, "bader_charge_e": 1.89}, "N": {"coordination": 3.9, "bond_A": 2.004, "bader_charge_e": -1.74}}, "mean_stress_in_the_plane_GPa": 0.0}, "r²SCAN": {"a_A": 3.337, "c_A": 5.203}, "PBEsol": {"a_A": 3.331, "c_A": 5.18}, "LDA": {"a_A": 3.303, "c_A": 5.124}, "gap_eV": {"r²SCAN+rVV10": 3.02, "r²SCAN": 3.04, "PBEsol": 2.58, "LDA": 2.76, "HSE06": 3.82}}, "layered hexagonal (held flat)": {"r²SCAN+rVV10": {"a_A": 3.333, "c_A": 4.775, "c_over_a": 1.433, "mean_u": 0.5, "least_and_most_buckling_of_a_column_A": [0.0, 0.0], "volume_per_cation_site_A3": 22.97, "by_element": {"Ga": {"coordination": 3.2, "bond_A": 1.884, "bader_charge_e": 1.67}, "Sc": {"coordination": 4.1, "bond_A": 2.053, "bader_charge_e": 1.87}, "N": {"coordination": 3.4, "bond_A": 1.942, "bader_charge_e": -1.76}}, "mean_stress_in_the_plane_GPa": -20.2}, "r²SCAN": {"a_A": 3.337, "c_A": 4.816}, "PBEsol": {"a_A": 3.331, "c_A": 4.763}, "LDA": {"a_A": 3.303, "c_A": 4.702}, "gap_eV": {"r²SCAN+rVV10": 2.22, "r²SCAN": 2.26, "PBEsol": 1.8, "LDA": 1.75, "HSE06": 3.01}, "last_filled_and_first_empty_levels'_shifts_from_the_wurtzite_phase_eV": {"HSE06": [0.92, 0.11]}}}, "r²SCAN+rVV10_structure_of_the_wurtzite_phase": {"cell_A": [[9.999, 0.0, 0.0], [0.0, 11.546, 0.0], [0.0, 0.0, 10.364]], "fractional_positions": {"Ga": "0.9983 0.0037 0.9985; 0.1667 0.2435 0.9987; 0.9939 0.0040 0.5044; 0.1553 0.2528 0.5051; 0.9956 0.1682 0.7538; 0.1609 0.4132 0.7530; 0.9958 0.6685 0.2561; 0.1592 0.9193 0.2540; 0.9929 0.4964 0.5079; 0.9966 0.6680 0.7473; 0.1616 0.9203 0.7500; 0.3337 0.1707 0.2587; 0.5023 0.4112 0.2593; 0.5091 0.2486 0.5054; 0.5015 0.7508 0.0015; 0.5078 0.9206 0.2537; 0.5027 0.9140 0.7501; 0.8337 0.2501 0.9981; 0.6740 0.0012 0.5065; 0.8340 0.2498 0.5088; 0.6737 0.1647 0.7520; 0.8326 0.4159 0.7525; 0.6631 0.4968 0.9996; 0.8362 0.9128 0.2548; 0.6778 0.5000 0.5044; 0.8324 0.7481 0.5041; 0.6723 0.6680 0.7552; 0.8388 0.9185 0.7478", "Sc": "0.0013 0.1608 0.2475; 0.1622 0.4130 0.2454; 0.9964 0.4973 0.9883; 0.1598 0.7569 0.0002; 0.1559 0.7539 0.4956; 0.3320 0.0001 0.0046; 0.5001 0.2519 0.9960; 0.3337 0.0027 0.4847; 0.3294 0.1636 0.7380; 0.5073 0.4176 0.7381; 0.3371 0.4975 0.9998; 0.3338 0.6710 0.2476; 0.3293 0.4947 0.4939; 0.5111 0.7526 0.4993; 0.3322 0.6708 0.7490; 0.6722 0.9970 0.9921; 0.6677 0.1636 0.2522; 0.8314 0.4176 0.2495; 0.8353 0.7523 0.9940; 0.6693 0.6657 0.2428", "N": "0.9968 0.9904 0.1871; 0.1745 0.2407 0.1877; 0.9946 0.1667 0.4493; 0.1496 0.4127 0.4455; 0.9990 0.0049 0.6925; 0.1517 0.2535 0.6927; 0.9983 0.1681 0.9447; 0.1676 0.4045 0.9442; 0.9979 0.5111 0.1880; 0.1571 0.7558 0.2057; 0.9871 0.6579 0.4462; 0.1511 0.9265 0.4403; 0.9979 0.5002 0.7004; 0.1554 0.7565 0.6984; 0.9999 0.6660 0.9332; 0.1582 0.9273 0.9384; 0.3344 0.0018 0.2138; 0.4934 0.2502 0.1997; 0.3316 0.1832 0.4526; 0.5154 0.4126 0.4530; 0.3337 0.9869 0.6896; 0.5117 0.2419 0.6948; 0.3278 0.1671 0.9375; 0.5068 0.4200 0.9356; 0.3412 0.4947 0.2071; 0.5020 0.7622 0.1930; 0.3339 0.6702 0.4508; 0.5159 0.9245 0.4413; 0.3224 0.4960 0.6968; 0.5132 0.7509 0.6983; 0.3362 0.6720 0.9543; 0.4995 0.9091 0.9384; 0.6732 0.9919 0.1933; 0.8352 0.2495 0.1859; 0.6725 0.1651 0.4534; 0.8343 0.4114 0.4519; 0.6706 0.9990 0.6977; 0.8336 0.2508 0.6977; 0.6748 0.1690 0.9416; 0.8213 0.4113 0.9414; 0.6552 0.4928 0.1881; 0.8420 0.7539 0.1943; 0.6783 0.6598 0.4426; 0.8346 0.9151 0.4467; 0.6820 0.5085 0.6922; 0.8338 0.7529 0.6956; 0.6603 0.6612 0.9473; 0.8458 0.9213 0.9334"}}, "run_times": ["one phase's search with PET-MAD, and its r²SCAN+rVV10 relaxations in our DFT code, 2 runs (96 atoms): 163 to 249 s each on 4 vCPUs (AMD EPYC).", "one phase's r²SCAN+rVV10 relaxations in our DFT code as a clamped film, with starts and steps from PET-MAD (96 atoms): 153 s on 8 vCPUs (AMD EPYC).", "one route's r²SCAN+rVV10 relaxations and elastic bands in our DFT code, with starts and steps from PET-MAD (96 atoms): 1,201 s on 8 vCPUs (Intel Xeon).", "r²SCAN+rVV10 single points in our DFT code, with a search for lower electronic states and Bader charges (96 atoms): 2,293 s on 8 vCPUs (Intel Xeon).", "the phases, bands and saddle relaxed again in r²SCAN, in our DFT code, with steps from PET-MAD (96 atoms): 2,033 s on 8 vCPUs (Intel Xeon).", "r²SCAN single points in our DFT code, with a search for lower electronic states (96 atoms): 441 s on 8 vCPUs (Intel Xeon).", "the phases, bands and saddle relaxed again in PBEsol, in our DFT code, with steps from PET-MAD (96 atoms): 839 s on 8 vCPUs (Intel Xeon).", "PBEsol single points in our DFT code, with a search for lower electronic states (96 atoms): 108 s on 8 vCPUs (Intel Xeon).", "the phases, bands and saddle relaxed again in LDA, in our DFT code, with steps from PET-MAD (96 atoms): 969 s on 8 vCPUs (Intel Xeon).", "LDA single points in our DFT code, with a search for lower electronic states (96 atoms): 85 s on 8 vCPUs (AMD EPYC).", "HSE06 single points in our DFT code, with a search for lower electronic states (96 atoms): 1,005 s on 16 vCPUs (Intel Xeon)."]}